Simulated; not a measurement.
{"formula": "Sr2Ca2Mn3TiO12", "space_group": "Pm", "property": "orbital make-up of the electronic states", "method": {"name": "r²SCAN+U (U = 1.7 eV on Mn and 1.4 eV on Ti), with Löwdin's projections of the states", "program": "our DFT code", "known_error": "In our tests on eleven compounds of Cr to Ni, VASP's U, which acts on other orbitals than our DFT code's, gave the d states 1 to 9 points more of the valence edge, in one made the lowest empty state another band's, and moved the d states' centre up by up to 0.4 eV and the anion's p down by up to 0.6 in the five where those were compared, while another choice of orbitals often changes a share by 10 to 60% of itself."}, "notes": ["Our DFT code projects the states on free atoms' orbitals, made orthogonal by Löwdin's method, and our own script averages over energy, so counts and shares are approximate.", "A shell's centre is the mean energy of the middle 80% of its filled states, over all its element's atoms, and its marks are the means around their 10% and 90% points. Its count includes its share of the bonds, so a formally empty shell has one too.", "What a shell has below the lowest energy that is counted, as in the 2s bands of N, O and F, is left out, so its count can be short.", "Energies are from the valence-band top, and states are counted down to −12 eV. A shell may have gaps between its marks, so its centre is a mean and needn't be a level. Weight in a distant band can pull a mark far out, and the centre too.", "The U lowers the filled states of the shell that it acts on and raises the empty ones, so these figures depend on its size.", "The shares of the highest filled and the lowest empty state are means over any states that are degenerate with them. Those within 0.3 eV can differ, since a flatter band nearby can outweigh that state.", "The rest of the states lies in shells that aren't named, such as most elements' outer s, or in no orbital, as between the atoms. Most metals' empty p shells aren't projected on, so their neighbours' counts and shares take in part of that weight.", "The empty d shells of Sr and Ca are projected on for the shares, and not for the counts.", "The d shells of Sr and Ca are wide enough to take in part of the neighbours' states, so their weight in the filled states can be too high.", "The remaining notes are on the crystal's structure and ground state.", "In our tests on oxides, the gap in r²SCAN with a U missed measured ones by 0.5 eV on average, and was about as often too wide as too narrow.", "r²SCAN+U can choose the wrong magnetic order, or give one to a crystal that really has none."], "structure": {"cell": {"a": 7.58, "b": 7.583, "c": 7.582, "beta": 90.05}, "sites": [["Sr", "1a", 0.0003, 0, 0.0001], ["Sr", "1a", 0.5037, 0, 0.5072], ["Sr", "1b", -0.0123, 0.5, -0.0005], ["Sr", "1b", 0.4829, 0.5, 0.0015], ["Ca", "1a", 0.0154, 0, 0.5047], ["Ca", "1a", 0.4929, 0, 1.0009], ["Ca", "1b", -0.0017, 0.5, 0.5073], ["Ca", "1b", 0.4864, 0.5, 0.5083], ["Mn", "2c", 0.2457, 0.2508, 0.2558], ["Mn", "2c", 0.2452, 0.2504, 0.7515], ["Mn", "2c", 0.7457, 0.2494, 0.7514], ["Ti", "2c", 0.746, 0.2494, 0.2569], ["O", "1a", 0.2659, 0, 0.2779], ["O", "1a", 0.2555, 0, 0.7286], ["O", "1a", 0.7152, 0, 0.2214], ["O", "1a", 0.7221, 0, 0.7913], ["O", "1b", 0.2204, 0.5, 0.2335], ["O", "1b", 0.2307, 0.5, 0.7716], ["O", "1b", 0.7686, 0.5, 0.289], ["O", "1b", 0.7609, 0.5, 0.7104], ["O", "2c", 0.0003, 0.2287, 0.2379], ["O", "2c", 0.2177, 0.2741, 0.5041], ["O", "2c", 0.2743, 0.2245, 0.0026], ["O", "2c", 0.4911, 0.2768, 0.2803], ["O", "2c", 0.495, 0.2689, 0.7249], ["O", "2c", 0.7289, 0.279, -0.0016], ["O", "2c", 0.7723, 0.2107, 0.5083], ["O", "2c", 0.9967, 0.2373, 0.7716]], "relaxed_in": "r²SCAN+U (U = 1.7 eV on Mn and 1.4 eV on Ti)", "starting_structure": "a calculated one from the Materials Project"}, "values": {"filled_shells": {"Mn 3d": {"electrons_per_atom": 4.8, "centre_eV": -4.09, "lower_mark_eV": -5.4, "upper_mark_eV": -1.1}, "Ti 3d": {"electrons_per_atom": 2.0, "centre_eV": -3.32, "lower_mark_eV": -4.8, "upper_mark_eV": -1.4}, "O 2p": {"electrons_per_atom": 5.1, "centre_eV": -2.32, "lower_mark_eV": -4.9, "upper_mark_eV": -0.5}}, "shares_within_0.3_eV_of_the_valence_band_top_percent": {"O 2p": 94, "Mn 3d": 2, "Sr 4d": 1, "Ca 3d": 1, "the rest": 1}, "shares_within_0.3_eV_of_the_conduction_band_bottom_percent": {"Mn 3d": 72, "O 2p": 19, "the rest": 8}, "shares_of_the_highest_filled_state_percent": {"O 2p": 97, "Mn 3d": 1, "the rest": 1}, "shares_of_the_lowest_empty_state_percent": {"Mn 3d": 77, "O 2p": 14, "the rest": 9}}, "ground_state": {"method": "r²SCAN+U", "program": "our DFT code", "energy_above_hull_meV_per_atom": 34, "magnetic_order": "antiferromagnetic"}, "run_times": {"this_property": ["Our DFT code, r²SCAN+U single point with density of states, 2 runs (80 atoms, 48 k-points, 256-point k-mesh for the density of states, spin-polarised): 34 to 35 min each on 16 vCPUs.", "Of these, the runs added for the analysis of the shells (methods run: r²SCAN+U) used 9.0 vCPU-hours.", "Of these, the runs added for the analysis of the band edges (methods run: r²SCAN+U) used 9.4 vCPU-hours.", "A calculation may also rest on runs that weren't added for it."]}}